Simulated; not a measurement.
{"property": "migration barrier of a dopant or an impurity", "host": "HfZrO4", "host_structure": "ordered ferroelectric", "guest": "Pd", "defect": "interstitial Pd", "charge": 2, "unpaired_electrons": 0, "choice_of_charge": "A rough first look in r²SCAN tried the charges +2, +1 and 0. This one was taken as the lowest of those over part of the gap. It needn't be the stable one at a given Fermi level.", "definition": "The highest point of the lowest path that was found on which the guest can travel without end in at least one direction, counted from the defect's lowest form (a form is a relaxed local minimum), at a fixed charge and spin. As for diffusion in equilibrium, the path needn't pass through that form, though a guest that starts there has to get out of it first. The guest may take a host atom's site while that atom stays beside it (within 3.3 Å for the lowest form, unless the path has a lower one, and about 4.7 Å on the way, or 0.3 Å more in the larger cell). It leaves out the energy to form the defect, and any trapping at others.", "method": "Plane-wave PAW DFT in our DFT code, on the host's r²SCAN lattice, with the supercell fixed and all atoms free. Forms were relaxed from many starts and joined by climbing-image elastic bands, in r²SCAN at 420 eV, in 96 sites with one mean-value k-point. The search then went on from its low forms and hops in 240 sites with the Γ point. In all it took 197 relaxations and 155 bands in r²SCAN. r²SCAN's barrier is from single points on the deciding structures, at 520 eV with one mean-value k-point. HSE06's adds to each of those the change from r²SCAN to HSE06 in the 96-site cell, where both relaxed the forms and the bands. HSE06 had no search of its own. The barrier has no spin polarisation. Single points at 420 eV, with the searches' k-points, then tested the lowest form and the highest saddle against r²SCAN's triplet and, if that lay under 2.5 eV above, against a start with opposite spins. Warnings about magnetism can come from those. A charged cell has a uniform background, and no correction, which would nearly cancel in a barrier. There is no zero-point, thermal, spin–orbit or added dispersion term.", "known_errors": "Against measured barriers of interstitials, r²SCAN missed 13 in covalent semiconductors, mostly silicon, by 0.11 eV on average (at worst 0.75 too low); 5 of H, Li and He in TiO₂, SnO₂ and In₂O₃ by 0.42 eV on average (at worst 1.15 too low); and 10 loosely measured ones, most in nitrides, by 0.43 eV on average (at worst 1.15 too low). HSE06 did about as well. None was of a halogen or in HfO₂, ZrO₂ or Al₂O₃, and a measured barrier can include trapping or be along a harder direction. The search can miss a lower form or path. A second one, with other random starts and twice the effort, moved 3 of 97 barriers by over 0.1 eV. VASP, on the same structures, came within 0.02 eV of 18 r²SCAN barriers of closed-shell defects in hosts with a gap, on average, and 0.11 at worst.", "migration_barrier_eV": {"r2SCAN": 2.02, "HSE06": 2.19}, "r2SCAN_barrier_is_for_travel": "along [1 0 0]", "directions": {"about": "These are r²SCAN's as relaxed, and those by extent count from form A. Directions and planes are in the conventional cell, and stand for their equivalents, which together may span more dimensions than one path does. All but the lowest had a lighter search, and so are upper bounds.", "r2SCAN_barriers_by_extent_of_travel_eV": {"along [1 0 0]": 2.03, "within the (0 1 0) plane": 2.07, "in all three dimensions": 3.72}}, "path": {"about": "Structures and energies here are r²SCAN's as relaxed, before the final single points, and energies count from form A. A letter stands for all of a form's copies by symmetry, and a hop may be taken either way. Up to five of the lowest forms are listed, with those on the path. Other atoms than those named may lie well off their sites.", "forms": {"A": {"r2SCAN_energy_eV": 0.0, "is": "Pd between the sites. Nearest to the guest are 4 O at 1.95 to 2.03 Å and 1 O at 2.40 Å."}, "B": {"r2SCAN_energy_eV": 0.01, "is": "Pd between the sites. Nearest to the guest are 4 O at 1.96 to 2.02 Å and 1 O at 2.38 Å."}, "C": {"r2SCAN_energy_eV": 0.69, "is": "Pd between the sites, with a displaced Hf atom 2.5 Å from it. Nearest to the guest are 4 O at 1.95 to 2.03 Å."}, "D": {"r2SCAN_energy_eV": 0.78, "is": "Pd between the sites, with a displaced Zr atom 2.5 Å from it. Nearest to the guest are 4 O at 1.94 to 2.04 Å."}, "E": {"r2SCAN_energy_eV": 0.78, "is": "Pd between the sites. Nearest to the guest are 4 O at 1.95 to 2.07 Å and 1 Zr at 2.39 Å."}, "F": {"r2SCAN_energy_eV": 1.14, "is": "Pd between the sites. Nearest to the guest are 4 O at 1.97 to 2.06 Å and 1 O at 2.45 Å."}, "G": {"r2SCAN_energy_eV": 1.25, "is": "Pd between the sites. Nearest to the guest are 4 O at 1.96 to 2.05 Å and 1 O at 2.45 Å."}, "H": {"r2SCAN_energy_eV": 1.48, "is": "Pd between the sites. Nearest to the guest are 4 O at 1.93 to 2.09 Å and 1 Zr at 2.41 Å."}, "I": {"r2SCAN_energy_eV": 1.52, "is": "Pd between the sites. Nearest to the guest are 4 O at 1.93 to 2.11 Å."}, "J": {"r2SCAN_energy_eV": 1.68, "is": "Pd between the sites. Nearest to the guest are 4 O at 1.93 to 2.15 Å and 1 O at 2.39 Å."}}, "hops": [{"hop": 1, "between": ["A", "H"], "largest_moves": "Pd by 1.6 Å", "r2SCAN_energies_along_it_eV": [0.0, 0.17, 0.61, 1.59, 2.03, 1.69, 1.48], "is_the_highest": true, "its_moments_or_occupations_change_on_the_way": true}, {"hop": 2, "between": ["H", "J"], "largest_moves": "O by 0.8 Å and Pd by 0.5 Å", "r2SCAN_energies_along_it_eV": [1.48, 1.54, 1.72, 1.83, 1.68]}, {"hop": 3, "between": ["F", "J"], "largest_moves": "Pd by 0.8 Å", "r2SCAN_energies_along_it_eV": [1.14, 1.24, 1.5, 1.74, 1.68]}, {"hop": 4, "between": ["B", "F"], "largest_moves": "Pd by 1.2 Å", "r2SCAN_energies_along_it_eV": [0.01, 0.47, 1.87, 1.31, 1.14]}, {"hop": 5, "between": ["B", "I"], "largest_moves": "Pd by 1.6 Å", "r2SCAN_energies_along_it_eV": [0.01, 0.33, 1.32, 1.96, 1.74, 1.52]}, {"hop": 6, "between": ["G", "I"], "largest_moves": "Pd by 1.4 Å", "r2SCAN_energies_along_it_eV": [1.25, 1.51, 1.74, 1.87, 1.67, 1.52]}, {"hop": 7, "between": ["A", "G"], "largest_moves": "Pd by 1.2 Å", "r2SCAN_energies_along_it_eV": [0.0, 0.42, 1.92, 1.38, 1.25]}], "a_sequence_of_hops_that_repeats": [1, 2, 3, 4, 5, 6, 7], "at_the_highest_saddle": "Nearest to the guest are 3 O at 1.92 to 2.03 Å and 1 O at 2.25 Å."}, "r2SCAN_as_relaxed_by_sites_in_the_supercell_eV": {"96": 1.95, "240": 2.03, "96, for the larger cell's form and saddle": 1.8}, "structures": {"about": "The cells are the host's r²SCAN ones. The atoms are those within 4.5 Å of the guest, in Å from it, as r²SCAN relaxed them. The saddle needn't lie beside the lowest form.", "space_group": "Pc (7)", "conventional_cell_ang": [[5.079, 0.0, 0.0], [0.0, 5.051, 0.0], [-0.016, 0.0, 5.266]], "supercell_ang": [[10.173, -10.103, -5.266], [-10.173, -10.103, 5.266], [-5.046, -10.103, -10.531]], "lowest_form": ["Pd 0.00 0.00 0.00", "O 0.93 -1.32 -1.10", "O -1.11 0.97 1.29", "O -1.53 -1.20 -0.49", "O 1.49 1.38 -0.07", "O -0.98 1.59 -1.50", "Zr -0.26 -0.14 -2.55", "Hf 2.49 -0.23 0.91", "O 1.11 -1.65 1.81", "Zr -0.33 2.72 0.39", "Zr -0.19 -2.73 0.45", "O -1.53 -1.50 2.04", "Hf -2.93 -0.22 0.79", "O 1.58 0.78 2.53", "Zr -0.24 -0.22 3.12", "O 1.56 0.83 -2.85", "O 3.50 -1.24 -0.60", "O -3.52 1.46 -0.18", "Hf 2.27 2.50 -1.93", "O 1.58 -3.62 -0.18", "O -1.01 -3.57 -1.36", "O -1.55 -1.59 -3.31", "Hf 2.32 -2.61 -1.95", "O 1.00 3.49 1.77", "O 1.01 3.83 -0.86", "O 1.03 -1.53 -3.64", "Hf -2.82 2.48 -1.93", "O -1.01 1.48 3.88", "Hf -2.80 -2.61 -1.90", "O -4.03 -1.21 -0.84", "O -1.58 3.94 -0.69", "O -1.57 3.52 1.98", "O -1.04 0.81 -4.15", "O -3.56 0.81 2.48", "O 4.17 0.80 1.32", "O 3.62 -1.57 2.07", "O 4.01 1.46 -1.34"], "highest_saddle": ["Pd 0.00 0.00 0.00", "O -0.78 -1.66 0.55", "O 0.27 1.74 -0.93", "O -0.17 1.07 1.72", "O 1.91 -1.09 -0.48", "Zr 1.11 0.13 -2.19", "Hf -2.07 -0.08 1.50", "O -0.46 -1.27 -2.49", "O -2.53 1.62 0.37", "Zr 0.80 2.79 0.97", "Zr 0.99 -2.70 1.03", "O 2.59 1.65 0.34", "O -0.73 -1.09 2.86", "O -3.06 -1.04 -0.27", "O 1.93 -1.34 2.28", "Hf -1.75 -2.46 -1.29", "O -2.48 0.97 -2.24", "Hf 3.27 -0.02 1.26", "Hf -1.82 2.67 -1.36", "O 0.08 -3.46 -0.83", "O 0.03 1.03 -3.59", "Zr 0.74 -0.02 3.68", "O 2.90 1.01 -2.38", "O 2.50 1.03 2.95", "O -0.53 4.00 -0.12", "O 2.16 -1.34 -3.17", "O -2.70 1.03 3.07", "O -3.20 -1.51 2.42", "Hf -1.79 -0.06 -3.96", "Hf 3.32 -2.40 -1.47", "O 2.71 -3.46 0.27", "O -2.64 -3.52 0.34", "O -3.01 -1.44 -2.91", "O -0.52 3.66 2.53"]}, "warnings_in_any_run_including_those_set_aside": {"cutoff_below_recommended": "The cutoff of 420 eV is below the recommended 500 eV.", "changed_orbitals": "An atom's p, d or f electrons moved to other orbitals or atoms between two SCF runs.", "neb_electronic_states": "The barrier may be based on energies from two different electronic states.", "neb_end_point": "The first end point is at least 0.747 eV higher than another geometry on the same side of the energy maximum, so the barrier from this end point is underestimated.", "lost_moment": "An atom or the cell lost its initial magnetic moment."}, "run_times": ["a first look at one charge, with several r²SCAN relaxations side by side, in our DFT code (97 atoms): 476 s on 16 vCPUs (AMD EPYC).", "a stretch of the search, which is many r²SCAN relaxations and elastic bands, in our DFT code, 7 runs (97 to 241 atoms): 868 to 7,489 s each on 16 vCPUs (AMD EPYC).", "r²SCAN single point, in our DFT code, 2 runs (97 atoms): 28 to 30 s each on 16 vCPUs (AMD EPYC).", "r²SCAN single point, at the higher cutoff and on the finer mesh, in our DFT code, 9 runs (241 atoms): 73 to 145 s each on 16 vCPUs (AMD EPYC).", "relaxations in r²SCAN and then in HSE06, in our DFT code, 2 runs (97 atoms): 130 to 139 s each on 16 vCPUs (AMD EPYC).", "elastic bands in r²SCAN and then in HSE06, with their ends' relaxations, in our DFT code, 7 runs (97 atoms): 585 to 884 s each on 16 vCPUs (AMD EPYC).", "HSE06 single point, in our DFT code (97 atoms): 95 s on 16 vCPUs (AMD EPYC).", "r²SCAN single points that test a closed shell against spin-polarised states, in our DFT code (241 atoms): 427 s on 16 vCPUs (AMD EPYC).", "r²SCAN and HSE06 single points that test a closed shell against spin-polarised states, in our DFT code, 2 runs (97 atoms): 535 to 600 s each on 16 vCPUs (AMD EPYC)."]}